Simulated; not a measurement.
{"formula": "LiLaBi2", "space_group": "P4/nmm", "property": "electric field gradients and quadrupole couplings", "method": {"name": "r²SCAN+rVV10", "program": "dft", "known_error": "In our tests on 74 crystals, 83 quadrupole couplings of various elements lay typically 10% from the measured ones, and within 25% four times in five, though small ones can be far off."}, "notes": ["The gradients are for atoms at rest. Vzz is the tensor's principal value of largest size. A coupling is the size of eQVzz/h, for the isotope's tabulated quadrupole moment Q (Stone, IAEA, INDC(NDS)-0833, 2021, and for Bi arXiv:2503.19488). A site's number counts its element's sites in the structure's order. The gradients are calculated with harder PAW data than usual, which can change the gradients at elements other than Bi by about a tenth.", "Spin–orbit coupling is left out, which can move the gradients at and beside Bi. In our tests it moved some heavy elements' by next to nothing, and Bi's in Bi₂Se₃ by over half."], "caution": "Some of these results are doubtful; see the notes after them.", "structure": {"origin_choice": 2, "cell": {"a": 4.498, "c": 11.16}, "sites": [["Li", "2a", 0.75, 0.25, 0], ["La", "2c", 0.25, 0.25, 0.2583], ["Bi", "2b", 0.75, 0.25, 0.5], ["Bi", "2c", 0.25, 0.25, 0.8412]], "relaxed_in": "r²SCAN+rVV10", "starting_structure": "a calculated one from the Materials Project"}, "values": {"sites": {"Li": {"Vzz_1e21_V_per_m2": 0.0}, "La": {"Vzz_1e21_V_per_m2": 6.2, "asymmetry": 0.0, "isotope": "139La", "quadrupole_coupling_size_MHz": 30.9, "highest_NQR_line_MHz": 6.61}, "Bi1": {"Vzz_1e21_V_per_m2": -97.7, "asymmetry": 0.0, "Vzz_axis": "along c", "isotope": "209Bi", "quadrupole_coupling_size_MHz": 997, "highest_NQR_line_MHz": 166}, "Bi2": {"Vzz_1e21_V_per_m2": 19.7, "asymmetry": 0.0, "Vzz_axis": "along c", "isotope": "209Bi", "quadrupole_coupling_size_MHz": 201, "highest_NQR_line_MHz": 33.5}}}, "ground_state": {"method": "r²SCAN+rVV10", "program": "dft", "energy_above_hull_meV_per_atom": 0, "magnetic_order": "none"}, "notes_on_the_results": {"notes": ["By Löwdin's projections, Bi1's p orbital along the axis of Vzz holds 1.39 electrons, and the two across it 0.96 each on average; Bi2's p orbital along the axis of Vzz holds 1.39 electrons, and the two across it 1.37 each on average. These counts move charge from anions to cations, so they compare only between sites with like neighbours, and to about 0.03 electron. In our tests such counts followed large changes of a gradient, but not always those of about 10%.", "At Li, Vzz is under 0.005 in size, and is counted as zero.", "At La, a coarser mesh of k-points may change the gradient by up to a quarter, or by 0.04 × 10²¹ V/m² where it is small."]}, "run_times": {"this_property": ["r²SCAN+rVV10 single point with electric field gradients, 2 runs (8 atoms, 800 eV cutoff): 26 s (784 k-points) and 47 s (1,690 k-points) on 16 vCPUs (AMD EPYC).", "r²SCAN+rVV10 single point (8 atoms, 384 k-points): 23 s on 4 vCPUs (AMD EPYC).", "Together these used 21 vCPU-minutes."]}}